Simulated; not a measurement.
{"formula": "Ag8SiS6", "space_group": "Pna2_1", "property": "relaxed structure and ground state", "method": {"name": "B3LYP", "program": "dft", "in_general": "The crystal is relaxed with density functional theory in a plane-wave PAW code, using B3LYP, a hybrid functional that was fitted to molecules, with a fifth of exact exchange, with spin. DFT starts from a learned potential's guess (PET-MAD or PET-OMat) where that lies near the starting structure, and from the starting structure too where the guess goes far. A few collinear magnetic orders are tried wherever a moment survives, and the relaxation keeps the starting symmetry unless such an order lowers it. All this is at 0 K, for perfectly ordered crystals, without zero-point energy, spin–orbit coupling, a Hubbard U or long-range dispersion forces. Here r²SCAN relaxes each crystal first and searches its magnetic orders. B3LYP then relaxes it again on a coarser k-mesh, and its energy is corrected to the usual mesh by the change that r²SCAN shows between the two. In HSE06, where we tested it, that leaves an error of about 2 meV per atom in an insulator, and up to 20 in a metal. Where both functionals give a crystal no moments and a gap of over 0.15 eV, and r²SCAN shows that the coarser mesh displaces its structure, that is corrected in the same way."}, "structure": {"cell": {"a": 15.468, "b": 7.827, "c": 10.952}, "sites": [["Ag", "4a", 0.0146, 0.0151, 0], ["Ag", "4a", 0.062, 0.2373, 0.2192], ["Ag", "4a", 0.0628, 0.5468, 0.9255], ["Ag", "4a", 0.0985, 0.638, 0.5647], ["Ag", "4a", 0.1262, 0.2635, 0.7585], ["Ag", "4a", 0.2297, 0.9839, 0.9702], ["Ag", "4a", 0.2417, 0.8896, 0.6111], ["Ag", "4a", 0.2389, 0.6078, 0.8133], ["Si", "4a", 0.1213, 0.7441, 0.2375], ["S", "4a", 0.0102, 0.7366, 0.1209], ["S", "4a", 0.1147, 0.7841, 0.7611], ["S", "4a", 0.1172, 0.5205, 0.3546], ["S", "4a", 0.1292, 0.2501, -0.0055], ["S", "4a", 0.1207, 0.9699, 0.3506], ["S", "4a", 0.236, 0.7311, 0.1275]], "relaxed_in": "B3LYP", "starting_structure": "a measured one from the Crystallography Open Database", "before_relaxation": {"space_group": "Pna2_1", "cell": {"a": 15.024, "b": 7.428, "c": 10.533}, "sites": [["Ag", "4a", 0.0158, 0.0078, 0], ["Ag", "4a", 0.0637, 0.2269, 0.2363], ["Ag", "4a", 0.0714, 0.5629, 0.9174], ["Ag", "4a", 0.0784, 0.5937, 0.5898], ["Ag", "4a", 0.1269, 0.2193, 0.7771], ["Ag", "4a", 0.2237, 0.9933, 0.9751], ["Ag", "4a", 0.2279, 0.8862, 0.5801], ["Ag", "4a", 0.2399, 0.6138, 0.7905], ["Si", "4a", 0.1235, 0.7294, 0.2498], ["S", "4a", 0.01, 0.7291, 0.1302], ["S", "4a", 0.114, 0.811, 0.7609], ["S", "4a", 0.1222, 0.4943, 0.3654], ["S", "4a", 0.1227, 0.2663, 0.0009], ["S", "4a", 0.1277, 0.9569, 0.3667], ["S", "4a", 0.2358, 0.7335, 0.1281]]}}, "values": {"volume_Å3_per_atom": 22.1, "density_g_per_cm3": 5.43, "formation_energy_eV_per_atom": -0.322, "band_gap_eV": 1.98, "least_direct_gap_eV": 1.98, "magnetic_order": "none"}, "measured": ["Measured at an unlisted temperature: a = 15.024 Å, b = 7.428 Å and c = 10.533 Å (Zeitschrift für Naturforschung B 32, 373, 1977; COD 7209375). The relaxed volume is 12.8% larger. In the measured cell, the relaxed fractional coordinates put the farthest atom 0.50 Å from its measured place. One Ag atom's 2 nearest Ag in the measured crystal lie at a mean of 3.09 Å, and in the relaxed one the same atoms lie at a mean of 3.46 Å. One Ag atom's 4 nearest S in the measured crystal lie at a mean of 2.65 Å, and in the relaxed one the same atoms lie at a mean of 2.87 Å. Either the calculation or the measurement may be at fault, since published coordinates are often much less sure than the cell."], "notes_on_the_results": {"notes": ["Relaxed Ag₈SiS₆: space group Pna2_1, 60 atoms in the primitive cell, 22.10 Å³ per atom, 5.43 g/cm³", "Neighbours: Ag1 has 3 S (1 at 2.55, 1 at 2.56 and 1 at 2.66 Å) and 3 Ag (1 at 3.05, 1 at 3.31 and 1 at 3.35 Å). Ag2 has 4 S at 2.67 to 2.80 Å and 5 Ag at 3.05 to 3.47 Å [AgS₄ tetrahedron, angles 101 to 122°]. Ag3 has 4 S at 2.65 to 2.94 Å and 4 Ag at 3.03 to 3.42 Å. Ag4 has 2 S at 2.45 and 2.50 Å (166° apart) and 5 Ag at 3.01 to 3.31 Å. Ag5 has 3 S (1 at 2.58 and 2 at 2.59 Å) and 2 Ag at 3.04 and 3.27 Å [AgS₃ trigonal plane]. Ag6 has 4 S (3 at 2.61 to 2.70 and 1 at 3.29 Å) and 3 Ag (1 at 3.10, 1 at 3.35 and 1 at 3.41 Å) [AgS₄ tetrahedron, uneven bonds, angles 97 to 124°]. Ag7 has 3 S (1 at 2.61, 1 at 2.69 and 1 at 2.70 Å) and 2 Ag at 3.01 and 3.13 Å [AgS₃, with angles of 110, 111 and 137°]. Ag8 has 2 S at 2.43 and 2.46 Å (170° apart) and 6 Ag at 3.03 to 3.49 Å. Si has 4 S at 2.14 to 2.17 Å [SiS₄ tetrahedron]. S1, S5 and S6 have 1 Si at 2.14 to 2.16 Å and 3 Ag at 2.46 to 2.73 Å. S2 has 6 Ag (5 at 2.43 to 2.78 and 1 at 3.29 Å). S3 has 1 Si at 2.17 Å and 4 Ag at 2.50 to 2.94 Å. S4 has 6 Ag at 2.56 to 2.67 Å. The shortest Ag–Si distance is 3.67 Å.", "DFT ends in this structure both from the starting structure and from a learned potential's guess. Those two relaxations were in r²SCAN, from whose result B3LYP went on.", "Formation energy: −0.322 eV per atom, from fcc Ag (space group Fm-3m), Si (space group Fd-3m) and orthorhombic S₈ (space group Fddd).", "Magnetism: no moments.", "r²SCAN had relaxed the crystal to 19.83 Å³ per atom.", "Band gap (B3LYP): 1.98 eV, direct, at Γ. On this structure r²SCAN's gap is 1.03 eV, and direct."]}, "run_times": {"this_calculation": ["The learned potential PET-MAD, first guess at the structure, which DFT may not use (60 atoms): 17 s on 4 vCPUs (Intel Xeon).", "r²SCAN single point, 4 runs (60 atoms): from 45 s (36 k-points) to 77 s (32 k-points) on 16 vCPUs (AMD EPYC), summing to 3.8 min.", "r²SCAN single point (60 atoms, 4 k-points): 42 s on 4 vCPUs (AMD EPYC).", "r²SCAN relaxation, 2 runs (60 atoms): 26 s (8 k-points, 5 steps) and 82 s (12 k-points, 7 steps) on 16 vCPUs.", "B3LYP relaxation (60 atoms, 4 k-points, 9 steps): 5.0 min on 32 vCPUs (AMD EPYC).", "r²SCAN single point with band energies, 2 runs (60 atoms, 8 k-points): 26 s (bands at 5 k-points) and 1.8 min (bands at 52 k-points) on 16 vCPUs (AMD EPYC).", "B3LYP single point (60 atoms, 4 k-points): 71 s on 32 vCPUs (AMD EPYC).", "Together these used 5.4 vCPU-hours."]}}